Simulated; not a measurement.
{"formula": "Pd3Tl2Se2", "space_group": "R-3m", "property": "relaxed structure and formation energy", "method": {"name": "r²SCAN", "program": "our DFT code", "known_error": "On compounds other than oxides and halides in our tests, it missed measured formation enthalpies by 0.06 eV per atom and volumes by 1.6% on average. Its competing phases and elements may have used any of our builds. Put on one zero, their energies agreed within 0.13 meV per atom in nine of ten, but about one magnetic run in fifty ended in another state."}, "notes": ["A learned potential took the relaxation's first steps, and DFT finished it. No distortion of lower symmetry was looked for, except any that an order of spins or orbitals brings, so the crystal may be unstable against one.", "The values with spin–orbit coupling rest on a further run, with no atom moved. All the others leave it out. In our tests on six compounds, our DFT code and VASP differed by 0.01 eV per atom on average in the coupling's effect on the formation energy.", "The hull is built from a list of measured and predicted phases of these elements, in the same method. Most of those were relaxed by a learned potential and then loosely by DFT, which in a few left the potential's cell as it was.", "In our tests the cohesive energies of 22 transition metals missed by 0.4 eV per atom on average, and a compound carries its elements' errors in proportion.", "Without spin–orbit coupling, which lowers free atoms of Tl, Pb, Bi and Po, the cohesive energy is too high.", "The states at the Fermi level are averaged over about 0.1 eV.", "A label such as Tl1 counts that element's sites, in the structure's order.", "Our list of phases has no other structure of this formula, so none was compared."], "values": {"formation_energy_eV_per_atom": -0.398, "energy_above_hull_meV_per_atom": 0, "cohesive_energy_eV_per_atom": 3.47, "band_gap_eV": 0.0, "states_at_fermi_level_per_eV_per_atom": 0.5, "unenhanced_sommerfeld_coefficient_mJ_per_K2_per_mol_of_atoms": 1.18, "density_g_per_cm3": 9.88, "volume_Å3_per_atom": 21.27, "magnetic_order": "none", "formation_energy_with_spin_orbit_eV_per_atom": -0.381, "band_gap_with_spin_orbit_eV": 0.0, "states_at_fermi_level_with_spin_orbit_per_eV_per_atom": 0.47, "dimensions_of_bonding": 3, "is_polar": false, "nearest_neighbours_Å": {"Pd–Se": 2.46, "Pd–Tl": 2.92}, "neighbours": {"Pd": "2 Se at 2.46 Å (180° apart), 4 Pd at 2.92 Å and 4 Tl (2 at 2.92 and 2 at 3.03 Å)", "Tl1": "6 Pd at 3.03 Å and 6 Se at 3.45 Å", "Tl2": "6 Pd at 2.92 Å and 2 Se at 3.24 Å [6 more Se at 3.82 Å]", "Se": "3 Pd at 2.46 Å and 4 Tl (1 at 3.24 and 3 at 3.45 Å) [distorted SePd₃ trigonal pyramid]"}, "lowest_mixture_of_other_formulas": [{"formula": "Tl2Pd5Se6", "space_group": "P2_1/c", "share_of_atoms": 0.464, "formation_energy_eV_per_atom": -0.437, "structure_is_by_analogy": true}, {"formula": "Pd3Tl2", "space_group": "P6_3/mmc", "share_of_atoms": 0.357, "formation_energy_eV_per_atom": -0.272, "structure_is_by_analogy": true}, {"formula": "Tl2PdSe2", "space_group": "Pbam", "share_of_atoms": 0.179, "formation_energy_eV_per_atom": -0.446, "structure_is_from": "the Materials Project"}], "energy_above_that_mixture_meV_per_atom": -18}, "structure": {"cell": {"a": 5.844, "c": 15.101}, "sites": [["Pd", "9d", 0.5, 0, 0.5], ["Tl", "3a", 0, 0, 0], ["Tl", "3b", 0, 0, 0.5], ["Se", "6c", 0, 0, 0.2854]], "relaxed_in": "r²SCAN", "before_relaxation": {"source": "a calculated one from the Materials Project", "space_group": "R-3m", "cell": {"a": 5.86, "c": 15.081}, "sites": [["Pd", "9d", 0.5, 0, 0.5], ["Tl", "3a", 0, 0, 0], ["Tl", "3b", 0, 0, 0.5], ["Se", "6c", 0, 0, 0.2852]]}}, "notes_on_the_results": {"notes": ["Through its 6 Se, Tl1 shares edges with 6 Tl, and corners with 6 Tl (Tl–Se–Tl 78°). Through its 2 Se, Tl2 shares corners with 6 Tl (Tl–Se–Tl 78°). That count leaves out Pd.", "The formation energy is relative to fcc Pd (ferromagnetic in r²SCAN, unlike the real metal; the moments lower that metal by about 10 meV per Pd atom), hcp Tl and trigonal Se.", "The relaxed crystal is itself among the listed phases, one from the Materials Project, and the Materials Project or the COD lists a sample in its space group.", "No lower state came from starting with parallel or opposed spins."]}, "run_times": {"relaxation_and_ground_state": ["Our DFT code, r²SCAN single point, 8 runs: from 6 s (7 atoms, 6×6×6 k-mesh, light settings) to 17 s (7 atoms, 6×6×6 k-mesh, spin-polarised, light settings) on 4 vCPUs (AMD EPYC), summing to 99 s.", "Our DFT code, r²SCAN single point, 3 runs (14 atoms, 108 k-points, spin-polarised, light settings): 11 to 14 s each on 16 vCPUs (AMD EPYC), summing to 39 s.", "Our DFT code, r²SCAN relaxation (7 atoms, 320 k-points, 5 steps): 13 s on 4 vCPUs (AMD EPYC).", "Our DFT code, r²SCAN single point with band energies (7 atoms, 7×7×7 k-mesh, bands at 162 k-points): 23 s on 4 vCPUs (AMD EPYC).", "Our DFT code, r²SCAN single point with density of states (7 atoms, 5×5×5 k-mesh, 10×10×10 k-mesh for the density of states): 15 s on 4 vCPUs (AMD EPYC).", "Our DFT code, r²SCAN+SOC single point with density of states (7 atoms, 5×5×5 k-mesh, 10×10×10 k-mesh for the density of states): 14 s on 16 vCPUs (AMD EPYC).", "Together these used 24 vCPU-minutes."]}}